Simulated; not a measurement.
{"formula": "Cu9O2(PO4)4(OH)2", "space_group": "P-1", "property": "surface energy and band edges", "of": {"face": "(0 1 0)", "termination": "O, with CuO at 0.25 Å beneath it as cut"}, "method": {"name": "r²SCAN on a slab, with HSE06 for the band edges that are marked so", "program": "dft", "known_error": "Magnets with a gap are untested, and on ten faces of other crystals ionisation energies were on average 0.8 eV too low in r²SCAN and 0.4 eV off in HSE06, and up to 1.7 and 1.1 too low."}, "notes": ["The slab was started in the crystal's magnetic order, and no other was tried at the face.", "The moments are sizes, for each element's outermost atoms, however deep those lie. Each is within a sphere whose radius is about 0.4 of its atom's shortest bond, so a change in that bond at the face changes the value by that alone.", "The cut breaks 11.8 Cu–O (1.98 to 2.39 Å) bonds per nm², for the two new faces together.", "The slab's atoms weren't shaken in DFT, so any distortion that orders the orbitals at the face may have been missed. In our tests with a U on six faces whose ions have a choice of orbitals, shaking lowered two surface energies, by 12 and 23%.", "The slab is bare and stoichiometric. A learned potential (PET-OMat) chose its cut and starting positions, from which r²SCAN relaxed it, with its middle held. A reconstruction may have been missed.", "The remaining notes are on the crystal's structure and ground state.", "r²SCAN can choose the wrong magnetic order, or give one to a crystal that really has none."], "caution": "The crystal's structure or ground state is in some doubt; see the notes after the results.", "structure": {"cell": {"a": 5.91, "b": 8.181, "c": 8.83, "alpha": 113.6, "beta": 102.41, "gamma": 94.3}, "sites": [["Cu", "1a", 0, 0, 0], ["Cu", "2i", 0.0296, 0.3234, 0.3584], ["Cu", "2i", 0.1784, 0.3962, 0.0526], ["Cu", "2i", 0.3184, 0.2175, 0.6795], ["Cu", "2i", 0.4352, 0.1804, 0.2895], ["H", "2i", 0.1304, 0.0432, 0.3777], ["P", "2i", 0.1995, 0.7532, 0.4067], ["P", "2i", 0.3373, 0.7276, 0.9693], ["O", "2i", 0.0081, 0.8267, 0.3155], ["O", "2i", 0.0819, 0.5981, 0.437], ["O", "2i", 0.1527, 0.5672, 0.9456], ["O", "2i", 0.1648, 0.2422, 0.1665], ["O", "2i", 0.2221, 0.1687, 0.4335], ["O", "2i", 0.2733, 0.9089, 0.0763], ["O", "2i", 0.3314, 0.9059, 0.584], ["O", "2i", 0.3327, 0.7103, 0.7888], ["O", "2i", 0.3671, 0.6744, 0.296], ["O", "2i", 0.415, 0.284, 0.9364]], "relaxed_in": "r²SCAN", "starting_structure": "a measured one from the Crystallography Open Database", "slab": {"atoms": 210, "thickness_A": 22.1, "surface_cell": {"a": 5.91, "b": 17.38, "gamma": 97.0}}}, "values": {"surface_energy_J_per_m2": 0.41, "ionisation_energy_eV": 6.99, "electron_affinity_eV": 5.82, "ionisation_energy_hse06_eV": 8.22, "electron_affinity_hse06_eV": 4.57, "gap_at_face_eV": 1.17, "tensile_surface_stress_averaged_over_directions_N_per_m": 0.7, "outer_atoms_move_out_from_slab_middle_A": {"O": -0.19}, "moment_within_spheres_of_topmost_atoms_μB": {"Cu": 0.61}, "their_moment_within_spheres_in_the_crystal_μB": {"Cu": 0.66}}, "ground_state": {"method": "r²SCAN", "program": "dft", "energy_above_hull_meV_per_atom": 0, "magnetic_order": "antiferromagnetic"}, "notes_on_the_results": {"notes": ["The remaining notes are on the crystal's structure and ground state.", "Without a U, the gap in r²SCAN of a compound with moments on an open d shell can be several times too narrow."]}, "run_times": {"this_property": ["The learned potential PET-OMat, first guess at the structure, which DFT may not use (70 atoms): 18 s on 4 vCPUs (AMD EPYC).", "The learned potential PET-OMat, screening and relaxations of candidate slabs, 5 runs: from 12 s (at most 96 atoms) to 14 min (at most 200 atoms, 5 faces) on 16 vCPUs, summing to 26 min.", "r²SCAN relaxation in a fixed cell, 6 runs (spin-polarised, cell with vacuum): from 71 s (70 atoms, 6 k-points, 7 steps) to 9.5 min (210 atoms, 8 k-points, 7 steps) on 16 vCPUs (AMD EPYC), summing to 23 min.", "r²SCAN single point, 12 runs (spin-polarised): from 33 s (70 atoms, 6 k-points, cell with vacuum) to 6.5 min (140 atoms, 20 k-points, cell with vacuum) on 16 vCPUs, summing to 33 min.", "r²SCAN single point with band energies, 4 runs (spin-polarised): from 28 s (70 atoms, 16 k-points, bands at 1 k-point) to 13 min (210 atoms, 10 k-points, bands at 22 k-points, cell with vacuum) on 16 vCPUs (AMD EPYC), summing to 34 min.", "HSE06 single point with band energies (70 atoms, 6 k-points, bands at 6 k-points, spin-polarised): 2.5 min on 32 vCPUs (AMD EPYC).", "HSE06 single point, 3 runs (spin-polarised, cell with vacuum): from 6.6 min (70 atoms, 6 k-points) to 12 min (140 atoms, 3 k-points) on 16 vCPUs (AMD EPYC), summing to 28 min.", "Together these used 40 vCPU-hours.", "These runs were for 3 cuts of its faces together."]}}